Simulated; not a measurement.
{"fragment": "Al(CH3)2F", "formula": "AlC2H6F", "face": "W(110)", "about": "Part of a network of reactions for the thermal atomic layer deposition of W on itself. The slab was cut from the crystal at rev-vdW-DF2's lattice (a = 3.172 Å), and is 6.7 Å thick, with its lowest 50% of atoms held. In rev-vdW-DF2's tests of this slab with Cl, CO and an adatom, a finer k-mesh than the energies' moved an energy of adsorption by up to 0.04 eV (2.1%), a wider cell (where the site was the same) by 0.010 eV (0.5%), and more held layers by 0.02 eV (0.8%), where the percentages are of those energies' mean size.", "method": "Plane-wave PAW DFT. rev-vdW-DF2 made the structures and vibrations, from starts that learned potentials proposed, and r²SCAN+rVV10, optB88-vdW and RPBE are single points on those structures. optB88-vdW is close kin to rev-vdW-DF2, so their agreement shows little, and RPBE has no dispersion, so it binds large fragments too weakly. A star marks what is adsorbed. Each fragment is alone in its cell on a clean face, where a film that grows is crowded and rough. Energies are electronic, with no zero-point energy unless they say so. The slab is W64, with its lowest 32 atoms held, in a cell of 1.14 nm² by 25 Å, with a dipole correction. Its k-mesh is 3×3 for structures and 3×3 for energies, which are extrapolated from a Gaussian smearing of 0.2 eV. Each energy had a search for lower electronic states. rev-vdW-DF2's also tested for a magnet, and the other methods have spin only where it found one. Free molecules and solids were relaxed in rev-vdW-DF2 too, in cells and meshes of their own, and each method has one cutoff for them and the slab. Atoms count as bonded within 1.22 times the sum of their covalent radii plus 0.1 Å, and hollows of different stacking aren't told apart. Wavenumbers are with the slab held still, so by the reduced mass the stretch of a bond to one of its atoms is too low, by up to about half where that atom is much the lighter.", "search": "The learned potential PET-MAD relaxed 112 starts, which were made by docking it at random sites. It then tried 64 changes to the lowest. Another learned potential relaxed 144 more starts. DFT relaxed 6 of the proposed structures.", "known_errors": ["Against 9 binding energies of H, O and small molecules on Ru, Rh and Ir, derived from measurements, the mean absolute error was 0.33 eV (29% of the mean size) in rev-vdW-DF2, 0.49 (43%) in r²SCAN+rVV10, 0.33 (29%) in optB88-vdW and 0.29 (25%) in RPBE. In rev-vdW-DF2, all of them were too strong. RPBE's error is mostly that of NH₃ and two alkanes, which it binds too weakly or not at all. In rev-vdW-DF2, 7 differences between them of over 0.2 eV (0.61 on average) were 25% off, and 100% had the right sign. So rev-vdW-DF2 missed our pass mark (0.2 eV and 25%, with differences under 50% off and 85% right in sign). Trends between faces are barely tested. No measured case had a halogen, a precursor or a large ligand, or was on Mo or a compound.", "In all 26 whole reactions that were checked against tabulated enthalpies (of metal halides, carbonyls and RuO₄), all four methods put the way from the gaseous precursor to the film too far uphill, by a mean 1.6 to 1.9 eV a molecule (47% to 57% of the mean size). Their spread doesn't show this error, and how it's shared among the steps is unknown.", "A random 75 early fragments were searched again, about three times as hard and from another seed. In rev-vdW-DF2 that found a state over 0.1 eV lower (3% of a mean formation energy) in 6 of them, by at most 0.8 eV. The larger ones among them had had about 50 to 65 starts on PET-MAD, where later ones have 112."], "first_starts_that_became_something_else_on_PET-MAD": {"Al(CH3)F* + CH3*": 11}, "adsorption_energy_eV": {"reaction": "Al(CH3)2F(g) → Al(CH3)2F*", "rev-vdW-DF2": -1.97, "r²SCAN+rVV10": -2.39, "optB88-vdW": -1.77, "RPBE": -0.8, "range": "1.59 eV, 92% of their mean size (0.62 eV without RPBE)", "signs": "agree"}, "formation_energy_eV": {"reaction": "Al(solid) + 2 CH4(g) + HF(g) → Al(CH3)2F* + 1.5 H2(g)", "rev-vdW-DF2": -2.07, "r²SCAN+rVV10": -2.38, "optB88-vdW": -2.1, "RPBE": -0.76, "range": "1.62 eV, 89% of their mean size (0.31 eV without RPBE)", "signs": "agree"}, "desorption": {"about": "Whole, by detailed balance with an ideal gas, assuming that every collision sticks with no barrier, on 15 sites a nm². It may react sooner. The adsorbate's atoms vibrate harmonically on a rigid slab, with imaginary modes and those under 50 cm⁻¹ raised to that, which understates the entropy of what is loosely bound.", "°C": [200, 300, 400], "rev-vdW-DF2_zero_point_change_on_adsorbing_eV": -0.02, "free_energy_of_adsorption_at_10_Pa_eV": {"rev-vdW-DF2": [-0.57, -0.27, 0.02], "r²SCAN+rVV10": [-0.99, -0.69, -0.4], "optB88-vdW": [-0.36, -0.07, 0.22], "RPBE": [0.6, 0.9, 1.19]}, "log10_rate_constant_per_s": {"rev-vdW-DF2": [-2.1, 1.5, 4.0], "r²SCAN+rVV10": [-6.5, -2.1, 0.9], "optB88-vdW": [0.1, 3.3, 5.6], "RPBE": [10.4, 11.8, 12.8], "range": [16.9, 13.9, 11.9], "range_without_RPBE": [6.6, 5.4, 4.7]}}, "in_rev-vdW-DF2": {"bonded": "Al to 4 W; C to 2 W (×2); H to 1 W (×2)", "bonds_to_the_slab_Å": {"Al1–W(s)": [2.59, 2.59, 3.03, 3.04], "C2–W(s)": [2.36, 2.42], "H3–W(s)": [2.01], "C6–W(s)": [2.36, 2.43], "H9–W(s)": [2.01]}, "own_bonds_Å": {"C2–H3": 1.16, "C6–H9": 1.16, "Al1–F10": 1.67}, "bader_charge_e": -0.35, "bader_charges_e": {"Al1": 1.51, "C2": -0.5, "C6": -0.5, "F10": -0.87}, "work_function_eV": {"clean": 5.02, "with_it": 4.96}, "d_band_centre_of_the_bonded_atoms_when_clean_eV": 0.0, "largest_move_of_a_slab_atom_Å": 0.12, "wavenumbers_cm-1": "61 110 122 132 137 186 220 234 238 296 300 392 395 638 639 776 780 803 1269 1270 1318 1319 1451 1453 2311 2312 2905 2908 2974 2974", "poses_and_their_eV_above_it_on_the_structures_mesh": [["Al to 4 W; C to 2 W (×2); H to 1 W (×2)", 0.0], ["Al to 3 W; C to 1 W; F to 1 W", 0.14]], "structure_Å": "Al1 0.00 0.00 2.05; C2 0.50 2.60 2.04; H3 0.36 3.75 2.03; H4 -0.33 2.32 2.72; H5 1.44 2.55 2.61; C6 -0.51 -2.59 2.04; H7 -1.45 -2.55 2.62; H8 0.32 -2.32 2.72; H9 -0.36 -3.75 2.03; F10 0.00 0.00 3.72; W(s) -0.96 -1.37 0.07; W(s) -1.88 1.24 0.01; W(s) 1.87 -1.24 0.01; W(s) 0.96 1.38 0.07; W(s) -0.03 3.89 0.06; W(s) 0.02 -3.88 0.06"}, "doubts": ["Some of these results are doubtful; see the notes after them."], "notes_on_the_results": {"doubts": ["It is 0.14 eV higher in rev-vdW-DF2 in the lowest pose found with no bond past the usual limit.", "In DFT 2 of its 6 starts didn't stay whole, and the lowest of those became Al(CH3)F* + CH3*, so this minimum may be a high and short-lived one, whose energy is no guide to how strongly the face binds it."]}, "run_times": ["a search for a fragment's poses with the learned potential PET-MAD (74 atoms): 279 s on 16 vCPUs (AMD EPYC).", "relaxations with a learned potential, and not DFT (74 atoms): 23 s on one shared H100.", "rev-vdW-DF2 relaxation of a slab, 7 runs (64 to 74 atoms): 78 to 1,101 s each on 16 vCPUs (AMD EPYC, Intel Xeon).", "rev-vdW-DF2 single point on a slab, with a search for lower electronic states, 3 runs (64 to 74 atoms): 122 to 322 s each on 16 vCPUs (AMD EPYC, Intel Xeon).", "r²SCAN+rVV10 single point on a slab, with a search for lower electronic states, 2 runs (64 to 74 atoms): 151 to 196 s each on 16 vCPUs (AMD EPYC).", "optB88-vdW single point on a slab, with a search for lower electronic states, 2 runs (64 to 74 atoms): 45 to 82 s each on 16 vCPUs (AMD EPYC, Intel Xeon).", "RPBE single point on a slab, with a search for lower electronic states, 2 runs (64 to 74 atoms): 29 to 98 s each on 16 vCPUs (AMD EPYC, Intel Xeon).", "rev-vdW-DF2 force constants of an adsorbate by finite differences in the DFT code, 2 runs (74 atoms): 890 to 1,018 s each on 16 vCPUs (AMD EPYC)."]}